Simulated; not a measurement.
{"formula": "InRhTeO6", "space_group": "P-31c", "property": "band gap", "method": {"name": "HSE06, without phonons or spin–orbit coupling, but for the values that name the coupling", "program": "dft"}, "notes": ["HSE06's band edges were sought on its k-mesh, at points where the ground state's bands lie at or near their edges, and where its own levels pointed to a narrower gap. So a place that symmetry doesn't fix is usually taken from those bands, and is only rough.", "The change that spin–orbit coupling makes to the gap is from HSE06 made self-consistent with it.", "Coordinates of k are in the reciprocal axes of the conventional cell."], "structure": {"cell": {"a": 5.159, "c": 9.139}, "sites": [["In", "2b", 0, 0, 0], ["Rh", "2c", "1/3", "2/3", 0.25], ["Te", "2d", "2/3", "1/3", 0.25], ["O", "12i", 0.0122, 0.3589, 0.6335]], "relaxed_in": "r²SCAN", "starting_structure": "a calculated one from the Alexandria database"}, "values": {"band_gap_eV": 2.34, "gap_type": "indirect", "valence_top_at": "near k = (0.52, −0.04, 0.32)", "conduction_bottom_at": "Γ", "least_direct_gap_eV": 2.66, "least_direct_gap_at": "Γ", "band_gap_with_spin_orbit_eV": 2.33, "least_direct_gap_with_spin_orbit_eV": 2.61}, "ground_state": {"method": "r²SCAN", "program": "dft", "energy_above_hull_meV_per_atom": 0, "band_gap_eV": 1.12, "band_gap_with_spin_orbit_eV": 1.11, "magnetic_order": "none"}, "notes_on_the_results": {"on_the_method": {"known_error": "In our tests on 13 compounds of Ru, Rh or Os without moments, to which it gave under 2.3 eV, HSE06's gap was always wider than the measured one, by 0.35 eV on average."}}, "run_times": {"this_property": ["HSE06 single point with band energies, 2 runs (18 atoms): 24 s (32 k-points, bands at 1 k-point) and 35 s (75 k-points, bands at 4 k-points) on 16 vCPUs (AMD EPYC).", "HSE06+SOC single point with band energies (18 atoms, 32 k-points, bands at 1 k-point): 89 s on 32 vCPUs (AMD EPYC).", "Together these used 63 vCPU-minutes."]}}